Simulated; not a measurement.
{"formula": "Mg2NiH4", "space_group": "C2/c", "property": "Bader charges", "method": {"name": "r²SCAN, with Bader's analysis of the density", "program": "our DFT code", "known_error": "In our tests on over 100 crystals, our DFT code's and VASP's mean charges of an element differed by 0.01 e in the median, and by about 0.3 e at most, in perchlorates, where our DFT code's match a calculation with all the electrons."}, "notes": ["A Bader charge is not an oxidation state: in a salt it's usually smaller, and in an alloy it also counts how the atoms share the space.", "Our own script averages the atoms' charges, and gives any maximum of the density on a bond between two like atoms of a non-metal or metalloid to those atoms.", "The remaining notes are on the crystal's structure and ground state.", "The gap in r²SCAN is typically 20 to 30% too narrow, by our tests."], "values": {"mean_charges_e": {"Mg": 1.65, "Ni": -0.67, "H": -0.66}, "mean_basin_volumes_Å3": {"Mg": 6.0, "Ni": 18.4, "H": 9.0}}, "structure": {"cell": {"a": 14.259, "b": 6.349, "c": 6.426, "beta": 113.52}, "sites": [["Mg", "4e", 0, 0.025, 0.25], ["Mg", "4e", 0, 0.5275, 0.25], ["Mg", "8f", 0.236, 0.0129, 0.9207], ["Ni", "8f", 0.1202, 0.2301, 0.0822], ["H", "8f", 0.0116, 0.2921, 0.0554], ["H", "8f", 0.1235, 0.0106, 0.5771], ["H", "8f", 0.1385, 0.3146, 0.8776], ["H", "8f", 0.2093, 0.3059, 0.3025]], "relaxed_in": "r²SCAN", "starting_structure": "a calculated one from the Materials Project"}, "ground_state": {"method": "r²SCAN", "program": "our DFT code", "energy_above_hull_meV_per_atom": 0, "magnetic_order": "none"}, "run_times": {"this_property": ["Our DFT code, r²SCAN single point with Bader charges (28 atoms, 147 k-points): 13 s on 16 vCPUs (AMD EPYC)."]}}